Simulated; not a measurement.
{"formula": "CaCrAs2O7", "space_group": "P2_1/c", "property": "electric field gradients and quadrupole couplings", "method": {"name": "r²SCAN+U (U = 1 eV on Cr)", "program": "dft", "known_error": "In our tests on 74 crystals, none a known magnet or with a U, 83 quadrupole couplings lay typically 10% from the measured ones, but small ones can be far off, and in four salts with nearly degenerate d orbitals Fe's Mössbauer splittings were mostly 1.6 to 3 times too large."}, "notes": ["The gradients are for atoms at rest. Vzz is the tensor's principal value of largest size. A coupling is the size of eQVzz/h, for the isotope's tabulated quadrupole moment Q (Stone, IAEA, INDC(NDS)-0833, 2021). A site's number counts its element's sites in the structure's order.", "The gradients are those of the magnetic state, whose order, uneven filling of the orbitals or slight distortion can give a site a gradient or an asymmetry that the structure's symmetry forbids. Where it makes a site's atoms differ, the largest is given. An NQR line leaves out the hyperfine field of that order, which would split it.", "The remaining notes are on the crystal's structure and ground state.", "In our tests on oxides, the gap in r²SCAN with a U missed measured ones by 0.5 eV on average, and was about as often too wide as too narrow.", "r²SCAN+U can choose the wrong magnetic order, or give one to a crystal that really has none."], "caution": "Some of these results are doubtful; see the notes after them.", "structure": {"cell": {"a": 7.405, "b": 9.036, "c": 9.456, "beta": 110.8}, "sites": [["Ca", "4e", 0.2453, 0.0647, 0.0809], ["Cr", "4e", 0.2863, 0.0552, 0.6743], ["As", "4e", 0.0731, 0.7379, 0.7592], ["As", "4e", 0.4686, 0.7078, 0.0377], ["O", "4e", 0.0559, 0.6361, 0.6079], ["O", "4e", 0.1321, 0.2336, 0.7031], ["O", "4e", 0.1512, 0.588, 0.269], ["O", "4e", 0.2435, 0.6443, 0.9135], ["O", "4e", 0.3693, 0.2028, 0.5487], ["O", "4e", 0.4681, 0.6193, 0.5961], ["O", "4e", 0.4968, 0.0824, 0.3246]], "relaxed_in": "r²SCAN+U (U = 1 eV on Cr)", "starting_structure": "a calculated one from the Materials Project"}, "values": {"sites": {"Ca": {"Vzz_1e21_V_per_m2": 3.85, "asymmetry": 0.7, "isotope": "43Ca", "quadrupole_coupling_size_MHz": 3.8, "highest_NQR_line_MHz": 0.771}, "Cr": {"Vzz_1e21_V_per_m2": -2.52, "asymmetry": 0.89, "isotope": "53Cr", "quadrupole_coupling_size_MHz": 9.14, "highest_NQR_line_MHz": 5.14}, "As1": {"Vzz_1e21_V_per_m2": 12.5, "asymmetry": 0.21, "Vzz_axis": "towards a neighbouring O", "isotope": "75As", "quadrupole_coupling_size_MHz": 94.1, "highest_NQR_line_MHz": 47.4}, "As2": {"Vzz_1e21_V_per_m2": 12.1, "asymmetry": 0.18, "Vzz_axis": "towards a neighbouring O", "isotope": "75As", "quadrupole_coupling_size_MHz": 90.7, "highest_NQR_line_MHz": 45.6}, "O1": {"Vzz_1e21_V_per_m2": 14.0, "asymmetry": 0.11, "isotope": "17O", "quadrupole_coupling_size_MHz": 8.66, "highest_NQR_line_MHz": 2.59}, "O2": {"Vzz_1e21_V_per_m2": 13.1, "asymmetry": 0.31, "isotope": "17O", "quadrupole_coupling_size_MHz": 8.13, "highest_NQR_line_MHz": 2.39}, "O3": {"Vzz_1e21_V_per_m2": 14.0, "asymmetry": 0.17, "isotope": "17O", "quadrupole_coupling_size_MHz": 8.68, "highest_NQR_line_MHz": 2.59}, "O4": {"Vzz_1e21_V_per_m2": 14.2, "asymmetry": 0.66, "isotope": "17O", "quadrupole_coupling_size_MHz": 8.81, "highest_NQR_line_MHz": 2.47}, "O5": {"Vzz_1e21_V_per_m2": 13.2, "asymmetry": 0.12, "isotope": "17O", "quadrupole_coupling_size_MHz": 8.16, "highest_NQR_line_MHz": 2.44}, "O6": {"Vzz_1e21_V_per_m2": 13.5, "asymmetry": 0.22, "isotope": "17O", "quadrupole_coupling_size_MHz": 8.38, "highest_NQR_line_MHz": 2.49}, "O7": {"Vzz_1e21_V_per_m2": 13.0, "asymmetry": 0.35, "isotope": "17O", "quadrupole_coupling_size_MHz": 8.02, "highest_NQR_line_MHz": 2.35}}}, "ground_state": {"method": "r²SCAN+U", "program": "dft", "energy_above_hull_meV_per_atom": 113, "magnetic_order": "antiferromagnetic"}, "notes_on_the_results": {"notes": ["By Löwdin's projections, As1's p orbital along the axis of Vzz holds 0.66 electrons, and the two across it 0.66 each on average; As2's p orbital along the axis of Vzz holds 0.66 electrons, and the two across it 0.66 each on average. These counts move charge from anions to cations, so they compare only between sites with like neighbours, and to about 0.03 electron. In our tests an imbalance of under 0.2 electron followed the gradient poorly.", "Where the asymmetry is near 1, Vzz's sign and axis say little.", "The remaining notes are on the crystal's structure and ground state.", "The electrons with a U may settle in several states, and this is the lowest that a search found in this cell."]}, "run_times": {"this_property": ["r²SCAN+U single point with electric field gradients (44 atoms, 72 k-points, spin-polarised): 3.8 min on 16 vCPUs (Intel Xeon).", "r²SCAN+U single point (44 atoms, 72 k-points, spin-polarised): 4.5 min on 16 vCPUs (Intel Xeon).", "Together these used 2.2 vCPU-hours."]}}